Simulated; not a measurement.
{"formula": "Bi25GaO39", "space_group": "P1", "property": "point defect", "of": {"defect": "interstitial Bi"}, "method": {"name": "r²SCAN supercell at one k-point, searched from several starting structures in PBEsol, relaxed in VASP, given its energies by single points in our DFT code, corrected for its size, and set against HSE06's band edges", "program": "VASP 6.6.1 for the supercells' structures, with our DFT code for their energies, our DFT code for the band edges and the permittivity, and pydefect 0.10.1 for the correction", "known_error": "This sort of defect wasn't checked systematically, but donors' levels deeper than 0.1 eV were 0.4 eV from measured ones on average, and anion vacancies' 0.6 eV; formation energies were 0.5 eV off for Schottky and Frenkel pairs, nearly all in halides, and a like calculation of neutral oxygen vacancies was 0.8 eV off. All those tests but the oxygen vacancies' had VASP's energies for the supercells, and not our DFT code's. The cells weren't relaxed again in our DFT code, which would usually change the energies only slightly."}, "notes": ["Charges from +3 to +1 were calculated, in a supercell of 130 atoms whose images lie 10.2 Å apart. There, at one mean-value k-point, away from Γ, VASP relaxed twelve defect structures with PBEsol, and then, with r²SCAN, the best at each charge that the defect held. A relaxation stops, often at its first step in the second functional, once it is predicted to gain under 4 meV more in the first or 8 meV in the second, and that gain is counted. One that runs out of steps may have up to 50 meV left. The size correction (after Kumagai and Oba) uses a static permittivity of 38 to 48 by axis.", "But for a few atoms, the crystal's cell is nearly 2 copies of a smaller one. The smaller cell's bands and phonon branches are folded into this one's zone, so a gap may be direct, or a state or mode lie at Γ, only by that folding.", "Only its likeliest places were calculated, so a lower one may have been missed. Only the nearest neighbours are listed, so longer bonds may be left out. In such a compound of Bi, HSE06's gap may be too wide as well as too narrow, and the levels' depths err with it. The edges' error also passes into the formation energies of charged states, and of those with a shallow or localised carrier.", "The remaining notes are on the crystal's structure and ground state.", "With spin–orbit coupling a gap in r²SCAN is usually too narrow, so it needn't be nearer the real one than the gap without."], "caution": "Some of these results are doubtful; see the notes after them.", "structure": {"cell": {"a": 8.879, "b": 8.917, "c": 14.404, "alpha": 90.49, "beta": 90.35, "gamma": 109.78}, "sites": [["Bi", "1a", 0, 0, 0], ["Bi", "1a", -0.0093, 0.3274, 0.5182], ["Bi", "1a", 0.0312, 0.6745, 0.6737], ["Bi", "1a", 0.094, 0.6238, 0.9245], ["Bi", "1a", 0.1637, 0.8296, 0.1884], ["Bi", "1a", 0.2048, 0.1954, 0.3286], ["Bi", "1a", 0.2458, 0.0747, 0.5759], ["Bi", "1a", 0.2575, 0.734, 0.435], ["Bi", "1a", 0.2844, 0.4213, 0.7579], ["Bi", "1a", 0.3459, 0.0473, 0.8391], ["Bi", "1a", 0.3502, 0.3806, 0.0089], ["Bi", "1a", 0.4443, 0.594, 0.237], ["Bi", "1a", 0.4908, 0.8289, 0.6709], ["Bi", "1a", 0.4948, 0.4823, 0.5016], ["Bi", "1a", 0.5032, 0.8379, 0.0175], ["Bi", "1a", 0.5411, 0.1866, 0.167], ["Bi", "1a", 0.593, 0.1214, 0.4161], ["Bi", "1a", 0.6543, 0.3284, 0.6891], ["Bi", "1a", 0.7102, 0.6765, 0.8521], ["Bi", "1a", 0.7547, 0.257, 0.9379], ["Bi", "1a", 0.7982, 0.9295, 0.247], ["Bi", "1a", 0.8206, 0.867, 0.5095], ["Bi", "1a", 0.8438, 0.5477, 0.3373], ["Bi", "1a", 0.9154, 0.0828, 0.7451], ["Bi", "1a", 0.9961, 0.3606, 0.1574], ["Ga", "1a", 0.7668, 0.6047, 0.0902], ["O", "1a", 0.0086, 0.1058, 0.2107], ["O", "1a", 0.0166, 0.6088, 0.4567], ["O", "1a", 0.09, 0.3192, 0.0326], ["O", "1a", 0.1558, 1.0021, 0.7067], ["O", "1a", 0.1846, 0.6669, 0.7815], ["O", "1a", 0.1971, 0.1494, 0.9042], ["O", "1a", 0.211, 0.6635, 0.2725], ["O", "1a", 0.2583, 0.7239, 0.5929], ["O", "1a", 0.2652, 0.8326, 0.9738], ["O", "1a", 0.274, 0.3154, 0.5927], ["O", "1a", 0.2945, 0.357, 0.2209], ["O", "1a", 0.3094, 0.035, 0.2794], ["O", "1a", 0.3195, 0.5284, 0.4202], ["O", "1a", 0.3334, 0.5278, 0.9015], ["O", "1a", 0.3853, 0.6059, 0.0924], ["O", "1a", 0.4484, 0.2858, 0.4044], ["O", "1a", 0.4572, 0.2952, 0.7886], ["O", "1a", 0.4773, 0.9274, 0.148], ["O", "1a", 0.4813, 0.0995, 0.604], ["O", "1a", 0.4893, 0.5909, 0.7082], ["O", "1a", 0.52, 0.1123, 0.9623], ["O", "1a", 0.5749, 0.8025, 0.537], ["O", "1a", 0.652, 0.5077, 0.1947], ["O", "1a", 0.6656, 0.5053, 0.9823], ["O", "1a", 0.6897, 0.6434, 0.404], ["O", "1a", 0.688, 0.1842, 0.2799], ["O", "1a", 0.7022, 0.1613, 0.7723], ["O", "1a", 0.7578, 0.3299, 0.4711], ["O", "1a", 0.7689, 0.2241, 0.0926], ["O", "1a", 0.7829, 0.819, 0.0941], ["O", "1a", 0.7695, 0.8501, 0.7222], ["O", "1a", 0.8127, 0.5292, 0.7844], ["O", "1a", 0.8247, 0.0418, 0.919], ["O", "1a", 0.8202, 0.0214, 0.4028], ["O", "1a", 0.8837, 0.0989, 0.5922], ["O", "1a", 0.9582, 0.7959, 0.2854], ["O", "1a", 0.9575, 0.7942, 0.9038], ["O", "1a", 0.9662, 0.4203, 0.6475], ["O", "1a", 0.972, 0.5912, 0.0987]], "relaxed_in": "r²SCAN", "starting_structure": "a calculated one from the Materials Project"}, "values": {"host_band_gap_eV": 3.42, "stable_charges": [3, 1], "further_charges_may_be_stable": true, "transition_levels": [{"charges": "+3/+1", "above_valence_band_eV": 2.6, "below_conduction_band_eV": 0.82}], "formation_energy_with_fermi_level_at_valence_band_top_eV": {"+3": -3.72, "+1": 1.49}, "formation_energy_with_fermi_level_in_mid_gap_eV": 1.42, "growth_for_these_energies": {"favours_the_defect": "most", "chemical_potentials_from_elements_at_0_K_eV": {"Bi": 0.0}, "in_equilibrium_with": ["elemental Bi"]}, "opposite_growth": {"chemical_potentials_from_elements_at_0_K_eV": {"Bi": -1.56}, "in_equilibrium_with": ["O₂ gas at 1000 K and 1 bar", "solid Bi₂O₃ from the Materials Project"], "adds_to_formation_energy_eV": 1.56}}, "ground_state": {"method": "r²SCAN", "program": "our DFT code", "energy_above_hull_meV_per_atom": 3, "magnetic_order": "none"}, "notes_on_the_results": {"notes": ["Aligned by the mean electrostatic potential, HSE06's valence-band top lies 0.49 eV below r²SCAN's, and its conduction-band bottom 0.19 eV above r²SCAN's, whose gap is 2.74 eV with the supercell's settings. These values leave out spin–orbit coupling, which narrows the ground state's gap by 0.26 eV. Unless it is said below, a deep level stays put while those edges move, so its depth changes by that edge's shift.", "The formation energies and levels are from single points in our DFT code with r²SCAN, at the same k-point, on the structures that VASP relaxed: the perfect cell's and the defect's at charges of +3, +2 and +1, and also as the trapped electron distorts it. The elements' energies are our DFT code's too, as the chemical potentials are. The structures, the spins, the orbitals that decide which states count, the band masses and the relaxation that follows a capture are VASP's. So are r²SCAN's own gap and band edges above.", "The level (+3/+1) takes more than one electron at once (negative U), and there the charge +2 lies 0.18 eV higher with its electron self-trapped (and its self-interaction taken out). It isn't known whether the defect can turn negative.", "At a charge of +3, it has 4 O at 2.10 to 2.30 Å. At a charge of +1, it has 3 O at 2.14 to 2.56 Å, and one Bi atom has moved 1.2 Å away from it.", "These energies put the crystal 3 meV per atom above its competing phases of other formulas, which is within the functional's error, so it is taken as level with them, which narrows the chemical potentials' range or fixes them.", "The following capture's numbers are only for information, and aren't settled, since one of its two states is never stable. At a charge of +2 the defect can capture a hole from the valence-band top, which frees 2.79 eV. The atoms then move, by 3.6 amu^½ Å in mass-weighted distance, and give 0.62 eV to phonons, so the emission peaks at 2.16 eV. Of that relaxation, 0.22 eV is the correction for the cell's size, mostly for the ions' polarisation beyond it. The motion and its forces are only those within the cell. By the forces that set off that motion, the phonons' mean energy is 53 meV, and so the Huang–Rhys factor is 12. That makes the band 0.43 eV wide at half its height in the cold, and 0.49 eV at 300 K. The two states' parabolas cross 1.9 eV up, which is the classical barrier to capture without light. Any error in HSE06's gap passes into these energies. This capture is at the level (+3/+2), 2.79 eV above the valence-band top and 0.64 eV below the conduction-band bottom. That isn't among the levels above, since the state at a charge of +2 misses being stable by 0.18 eV where it comes nearest. In that state the electron traps itself. 29% of its orbital is on one Bi, with 17% in all on two more Bi and 6% on one O, up to 4.9 Å away. The first Bi's 4 bonds to O, of 2.10 to 2.30 Å, lengthen by between 0.03 and 0.12 Å.", "The search stops at a charge of +3, though the defect has more electrons to lose. So a level may be missing, and the formation energy too high where the Fermi level is low.", "These further numbers aren't settled. With a calculated band mass of 0.87 free-electron masses, a hydrogen-like model would bind the electron at a charge of 0 by under 0.01 eV.", "No charge more negative than +1 was calculated. The defect may rearrange again to take more carriers, so which of those are stable isn't known.", "These numbers aren't settled, and are only for information. With the Fermi level at the valence-band top, the formation energy came out at 4.90 eV or less at a charge of 0. A bound isn't a run's energy, but that of the next charge with a weakly bound carrier added.", "With the Fermi level at the valence-band top, the formation energy is −0.94 eV at a charge of +2. By these runs that charge is never stable.", "O₂ is taken as no richer than at 1000 K and 1 bar, and all else is at 0 K. With the Fermi level less than 1.24 eV above the valence-band top its energy is below zero, so it would form until it had pushed the Fermi level back.", "The remaining notes are on the crystal's structure and ground state.", "The ground state's band edges weren't searched for again with spin–orbit coupling, so its gap with that may be too wide.", "Without spin–orbit coupling, a wide gap in r²SCAN of an oxide of Bi is typically within about 10% of the measured edge of absorption."]}, "run_times": {"this_property": ["Our DFT code, r²SCAN single point (65 atoms, 12 k-points): 31 s on 16 vCPUs (AMD EPYC).", "Our DFT code, HSE06 single point with band energies (65 atoms, 6 k-points, bands at 1 k-point): 9.2 min on 32 vCPUs (AMD EPYC).", "Our DFT code, r²SCAN single point with band energies (65 atoms, 18 k-points, bands at 4 k-points): 32 s on 16 vCPUs (AMD EPYC).", "Our DFT code, r²SCAN DFPT Γ-point phonons, permittivity and Born charges with their ground state (65 atoms, 18 k-points, further k-points of its own for the field's response): 2.3 h on 16 vCPUs (AMD EPYC).", "pydefect, finite-size charge corrections, 23 runs: 2 to 18 s each on 4 vCPUs (AMD EPYC), summing to 1.9 min.", "Our DFT code, r²SCAN single point, 5 runs (1 k-point): from 61 s (130 atoms) to 4.7 min (131 atoms, charged cell) on 4 vCPUs (Intel Xeon), summing to 14 min.", "Our DFT code, r²SCAN single point with band energies (65 atoms, 18 k-points, bands at 12 k-points): 7.5 min on 4 vCPUs (Intel Xeon).", "Its runs, timed or not, include those on the perfect crystal, and any on an element, but not those behind its hull of competing phases."]}}